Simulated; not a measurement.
{"formula": "C15H16N2O3S", "space_group": "P-1", "property": "refractive index and optical absorption", "method": {"name": "r²SCAN+rVV10 by independent particles, moved to HSE06's gap, without excitons, local fields, phonons or spin–orbit coupling", "program": "dft", "known_error": "In our tests on three crystals of molecules or rare-gas atoms the refractive index was 6 to 9% too high, partly because their relaxed cells are denser than the measured ones."}, "notes": ["Local fields, which are strong in a molecule or a molecular ion, would lower the index most along its bonds, and can halve the birefringence, though they hardly changed a carbonate's.", "The onsets rest on HSE06's gap, which is too narrow in such crystals, and leave out excitons, which lower a real edge and so take back much of that error, or reverse it. In our two tests, that gap lay 0.3 and 0.4 eV above the measured edge of absorption.", "Coordinates of k are in the reciprocal axes of the conventional cell.", "The remaining notes are on the crystal's structure and ground state.", "In a crystal of molecules, the gap in r²SCAN+rVV10 was typically 35 to 45% narrower than by G₀W₀ in our tests."], "structure": {"cell": {"a": 7.979, "b": 8.202, "c": 12.876, "alpha": 70.69, "beta": 77.22, "gamma": 61.92}, "sites": [["C", "2i", 0.0414, 0.4844, 0.2277], ["C", "2i", 0.0695, 0.3572, 0.1698], ["C", "2i", 0.1294, 0.6071, 0.1864], ["C", "2i", 0.1862, 0.3504, 0.071], ["C", "2i", 0.2434, 0.6035, 0.0876], ["C", "2i", 0.2713, 0.4773, 0.029], ["C", "2i", 0.2648, 0.052, 0.4183], ["C", "2i", 0.3123, 0.0231, 0.8893], ["C", "2i", 0.3015, 0.7955, 0.598], ["C", "2i", 0.3265, 0.1686, 0.9286], ["C", "2i", 0.3294, 0.4319, 0.4723], ["C", "2i", 0.3794, 0.8639, 0.4944], ["C", "2i", 0.411, 0.4993, 0.3703], ["C", "2i", 0.4052, 0.6165, 0.6657], ["C", "2i", 0.4341, 0.2514, 0.538], ["H", "2i", 0.0478, 0.5116, 0.6954], ["H", "2i", 0.0035, 0.2593, 0.2013], ["H", "2i", 0.139, 0.1335, 0.0588], ["H", "2i", 0.1513, 0.1485, 0.464], ["H", "2i", 0.1583, 0.8848, 0.6261], ["H", "2i", 0.1944, -0.0118, 0.9309], ["H", "2i", 0.186, 0.5205, 0.5], ["H", "2i", 0.1998, 0.0289, 0.3613], ["H", "2i", 0.3122, 0.6989, 0.0568], ["H", "2i", 0.2944, 0.0788, 0.8009], ["H", "2i", 0.3583, 0.4759, 0.952], ["H", "2i", 0.3439, 0.5633, 0.7459], ["H", "2i", 0.354, 0.1227, 0.3688], ["H", "2i", 0.3682, 0.1994, 0.6167], ["H", "2i", 0.4017, 0.7329, 0.2406], ["H", "2i", 0.4462, 0.8933, 0.9002], ["O", "2i", 0.0286, 0.2478, 0.6472], ["O", "2i", 0.0738, 0.9486, 0.1822], ["O", "2i", 0.4391, 0.2389, 0.8823], ["N", "2i", 0.2083, 0.2163, 0.0186], ["N", "2i", 0.3151, 0.6883, 0.303], ["S", "2i", 0.1069, 0.7641, 0.2599]], "relaxed_in": "r²SCAN+rVV10", "starting_structure": "a measured one from the Crystallography Open Database"}, "values": {"refractive_index_at_long_wavelengths": 1.76, "electronic_permittivity": 3.11, "refractive_index_at_589_nm": 1.82, "refractive_index_at_589_nm_by_polarisation": {"at 29° from a": 1.7, "at 24° from b": 1.83, "at 34° from c": 1.92}, "birefringence_at_long_wavelengths": 0.193, "birefringence_at_589_nm": 0.221, "abbe_number": 20, "onset_of_direct_absorption_at_1_per_μm_eV": 3.75, "onset_above_band_gap_eV": 0.02, "onset_of_direct_absorption_at_10_per_μm_eV": 3.98, "direct_absorption_at_589_nm_per_μm": 0, "efficiency_of_an_ideal_solar_cell_0.5_μm_thick_by_direct_absorption_percent": 0.4}, "ground_state": {"method": "r²SCAN+rVV10", "program": "dft", "energy_above_hull_meV_per_atom": 187, "magnetic_order": "none"}, "notes_on_the_results": {"notes": ["Every transition is moved up by 0.74 eV, which makes the least direct gap 3.75 eV, as in HSE06. The band gap in HSE06 is 3.73 eV, and without phonons nothing is absorbed between the two.", "The transition across r²SCAN+rVV10's least direct gap, at a point near k = (0.44, 0.33, −0.22), is weak: its Kane energy 2|p|²/m is 0.17 eV, as a mean over polarisations. The first transition at that point whose mean Kane energy is 1 eV or more lies 0.89 eV higher.", "Some polarisation reaches 1 per μm at 3.75 eV, and each has done so by 4.37 eV. But they don't all reach it at once until 4.66 eV.", "Up to 11 eV, the mean ε₂, smoothed by 0.1 eV, has 5 peaks, of which the lowest in energy and the most prominent are 0.50 at 3.9 eV, 2.9 at 4.6 eV, 3.6 at 5.3 eV and 3.1 at 6.1 eV.", "The remaining notes are on the crystal's structure and ground state.", "Its volume ends 6% smaller than in the measured structure from which it began. The calculation leaves out thermal and zero-point expansion."]}, "run_times": {"this_property": ["HSE06 single point with band energies (74 atoms, 18 k-points, bands at 7 k-points): 94 s on 32 vCPUs (Intel Xeon).", "r²SCAN+rVV10 single point with independent-particle optics (74 atoms, 24 k-points, 12-point k-mesh for the optics, 283 bands, k·p interpolation between the k-points): 45 s on 16 vCPUs (Intel Xeon).", "r²SCAN+rVV10 single point with independent-particle optics (74 atoms, 24 k-points, 1 k-point for the optics, 102 empty bands): 54 s on 16 vCPUs (Intel Xeon).", "Together these used 77 vCPU-minutes."]}}